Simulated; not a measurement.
{"series": "Ions by the loss of F from BF3L (L neutral), in the gas", "what_changes": "the ligand L", "about": "These values are gathered from the members' own records, and the series may have further members that aren't given here. A pair of members is compared in the methods that have both. The methods disagree on it if two put it in opposite orders, each by more than any stated margin, and it's otherwise too close to tell if one is within that margin. Signs are counted likewise. A percentage is null where the mean size is within the margin. Agreement between methods doesn't show that they're right.", "quantities": [{"quantity": "the threshold at 0 K of dissociative attachment, with the electron on what is lost, in eV"}, {"quantity": "the threshold at 0 K of dissociative ionisation, in eV", "methods_and_checks": ["A threshold is the least energy that an electron has to bring for the parts at rest, with no barrier or resonance calculated, and a negative one means that the step gives out energy. Single points in PySCF, in a triple-zeta basis with diffuse functions (quadruple zeta for CCSD(T)), on ωB97X-D3(BJ) structures, with a shared spin–orbit shift and, unless the value is vertical, zero-point energy. A member may never have been made. Each ion has the lowest form that any start reached. Other isomers weren't searched for, and may lie lower. The check that follows covers only the members that are marked as within it. On 16 measured thresholds of dissociative ionisation (of halomethanes, three hydrides and three carbonyls), ωB97M-V is off by a mean of 0.25 eV (2.1%), which passes the limit of 3% that was set beforehand, as do its trends."], "members": [{"member": "e⁻ + BF3(PMe3) → BF2(PMe3)⁺ + F + 2 e⁻ (L = PMe3, trimethylphosphine)", "ωB97M-V": 11.76, "PBE0-D3(BJ)": 11.63, "r²SCAN-D4": 11.75, "B2GP-PLYP-D3(BJ)": 11.7, "CCSD(T)": 11.8}, {"member": "e⁻ + BF3(NH3) → BF2(NH3)⁺ + F + 2 e⁻ (L = NH3, ammine)", "note": "BF2(NH3)⁺ keeps 1 imaginary mode, of up to 93i cm⁻¹, which pushing the atoms that way didn't remove.", "ωB97M-V": 12.66, "PBE0-D3(BJ)": 12.58, "r²SCAN-D4": 12.69, "B2GP-PLYP-D3(BJ)": 12.65, "CCSD(T)": 12.74}, {"member": "e⁻ + BF3(NHMe2) → BF2(NHMe2)⁺ + F + 2 e⁻ (L = NHMe2, dimethylamine)", "ωB97M-V": 12.26, "PBE0-D3(BJ)": 12.16, "r²SCAN-D4": 12.29, "B2GP-PLYP-D3(BJ)": 12.22, "CCSD(T)": 12.33}, {"member": "e⁻ + BF3(py) → BF2(py)⁺ + F + 2 e⁻ (L = py, pyridine)", "ωB97M-V": 11.71, "PBE0-D3(BJ)": 11.61, "r²SCAN-D4": 11.73, "B2GP-PLYP-D3(BJ)": 11.68, "CCSD(T)": 11.8}, {"member": "e⁻ + BF3(NCMe) → BF2(NCMe)⁺ + F + 2 e⁻ (L = NCMe, acetonitrile)", "ωB97M-V": 12.25, "PBE0-D3(BJ)": 12.13, "r²SCAN-D4": 12.22, "B2GP-PLYP-D3(BJ)": 12.26, "CCSD(T)": 12.39}, {"member": "e⁻ + BF3(OH2) → BF2(OH2)⁺ + F + 2 e⁻ (L = OH2, aqua)", "ωB97M-V": 13.05, "PBE0-D3(BJ)": 12.97, "r²SCAN-D4": 13.08, "B2GP-PLYP-D3(BJ)": 13.03, "CCSD(T)": 13.12}, {"member": "e⁻ + BF3(OMe2) → BF2(OMe2)⁺ + F + 2 e⁻ (L = OMe2, dimethyl ether)", "ωB97M-V": 12.31, "PBE0-D3(BJ)": 12.23, "r²SCAN-D4": 12.35, "B2GP-PLYP-D3(BJ)": 12.25, "CCSD(T)": 12.38}, {"member": "e⁻ + BF3(thf) → BF2(thf)⁺ + F + 2 e⁻ (L = thf, tetrahydrofuran)", "ωB97M-V": 11.97, "PBE0-D3(BJ)": 11.88, "r²SCAN-D4": 11.99, "B2GP-PLYP-D3(BJ)": 11.92, "CCSD(T)": 12.04}, {"member": "e⁻ + BF3(SMe2) → BF2(SMe2)⁺ + F + 2 e⁻ (L = SMe2, dimethyl sulfide)", "ωB97M-V": 12.39, "PBE0-D3(BJ)": 12.28, "r²SCAN-D4": 12.4, "B2GP-PLYP-D3(BJ)": 12.34, "CCSD(T)": 12.45}], "agreement": {"margin": 0.05, "all methods": {"on_each_member's_sign": {"agree": 9, "disagree": 0}, "on_each_pair's_order": {"agree": 31, "disagree": 1, "too_close_to_tell": 4}}, "PBE0-D3(BJ) against ωB97M-V": {"on_each_member's_sign": {"agree": 9, "disagree": 0}, "on_each_pair's_order": {"agree": 32, "disagree": 0, "too_close_to_tell": 4}, "mean_difference": -0.0989, "mean_absolute_difference_as_percent_of_the_mean_size": 0.8, "mean_absolute_difference_in_changes_between_members_as_percent_of_their_mean_size": 4.4}, "r²SCAN-D4 against ωB97M-V": {"on_each_member's_sign": {"agree": 9, "disagree": 0}, "on_each_pair's_order": {"agree": 32, "disagree": 0, "too_close_to_tell": 4}, "mean_difference": 0.0156, "mean_absolute_difference_as_percent_of_the_mean_size": 0.2, "mean_absolute_difference_in_changes_between_members_as_percent_of_their_mean_size": 5.0}, "B2GP-PLYP-D3(BJ) against ωB97M-V": {"on_each_member's_sign": {"agree": 9, "disagree": 0}, "on_each_pair's_order": {"agree": 32, "disagree": 0, "too_close_to_tell": 4}, "mean_difference": -0.0344, "mean_absolute_difference_as_percent_of_the_mean_size": 0.3, "mean_absolute_difference_in_changes_between_members_as_percent_of_their_mean_size": 5.7}, "CCSD(T) against ωB97M-V": {"on_each_member's_sign": {"agree": 9, "disagree": 0}, "on_each_pair's_order": {"agree": 32, "disagree": 0, "too_close_to_tell": 4}, "mean_difference": 0.0767, "mean_absolute_difference_as_percent_of_the_mean_size": 0.6, "mean_absolute_difference_in_changes_between_members_as_percent_of_their_mean_size": 5.7}}}, {"quantity": "the threshold at 0 K of dissociative attachment, with the electron on what remains, in eV"}]}